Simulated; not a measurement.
{"series": "recombinative desorption, as the site changes (reaction: H* + H* → H₂(g); crystal: Ge; face: (001)-2×1; cover of the other sites: none; top layers: with its top layer of Si)", "what_changes": "the site", "about": "These values are gathered from the members' own records, and the series may have further members that aren't given here. A pair of members is compared in the methods that have both. The methods disagree on it if two put it in opposite orders, each by more than any stated margin, and it's otherwise too close to tell if one is within that margin. Signs are counted likewise. A percentage is null where the mean size is within the margin. Agreement between methods doesn't show that they're right.", "quantities": [{"quantity": "the barrier from the lowest earlier minimum on the surface to the saddle, in eV", "methods_and_checks": ["Plane-wave PAW DFT on slabs in the DFT code, with no zero-point terms. A learned potential proposed the structures, r²SCAN+rVV10 converged them, and any other method is a single point on those. This sort of step missed our check against measurements. Against 6 measured barriers to the desorption of H₂ from Si, Ge and diamond, and of HCl and HBr from Ge, with zero-point terms added and the lowest of our mechanisms for each, r²SCAN+rVV10 was off by 0.33 eV on average (15% of their mean size), and too high in 4. On the same structures the error was 0.34 eV (15%) in HSE06-D3(BJ), 0.43 eV (19%) in rev-vdW-DF2, 0.49 eV (21%) in RPBE. Of 8 differences over 0.3 eV between those cases, r²SCAN+rVV10 had the right sign in 8, and was off by 0.63 eV (39%) on average. Most of the references rest on desorption peaks with an assumed prefactor, and are uncertain by about 15%. The largest misses, on diamond, are each for one mechanism. RPBE has no dispersion term, so can put a state that dispersion binds, as it does a large adsorbed molecule, far too high. The methods' agreement is therefore also counted without it."], "members": [{"member": "at neighbouring atoms of two dimers in one row (Si–H and Si–H)", "note": "Its own record lists a doubt. In one of its states a bare dimer is flat, and the methods disagree on what that costs.", "r²SCAN+rVV10": 2.27, "HSE06-D3(BJ)": 2.25, "rev-vdW-DF2": 1.99, "RPBE": 2.04}, {"member": "at the two atoms of one dimer (Si–H and Si–H)", "r²SCAN+rVV10": 2.48, "HSE06-D3(BJ)": 2.44, "rev-vdW-DF2": 2.27, "RPBE": 2.28}], "agreement": {"margin": 0.03, "all methods but RPBE": {"on_each_member's_sign": {"agree": 2, "disagree": 0}, "on_each_pair's_order": {"agree": 1, "disagree": 0}}, "all methods": {"on_each_member's_sign": {"agree": 2, "disagree": 0}, "on_each_pair's_order": {"agree": 1, "disagree": 0}}, "HSE06-D3(BJ) against r²SCAN+rVV10": {"on_each_member's_sign": {"agree": 2, "disagree": 0}, "on_each_pair's_order": {"agree": 1, "disagree": 0}, "mean_difference": -0.03, "mean_absolute_difference_as_percent_of_the_mean_size": 1.3, "mean_absolute_difference_in_changes_between_members_as_percent_of_their_mean_size": 9.5}, "rev-vdW-DF2 against r²SCAN+rVV10": {"on_each_member's_sign": {"agree": 2, "disagree": 0}, "on_each_pair's_order": {"agree": 1, "disagree": 0}, "mean_difference": -0.245, "mean_absolute_difference_as_percent_of_the_mean_size": 10.3, "mean_absolute_difference_in_changes_between_members_as_percent_of_their_mean_size": 33.3}, "RPBE against r²SCAN+rVV10": {"on_each_member's_sign": {"agree": 2, "disagree": 0}, "on_each_pair's_order": {"agree": 1, "disagree": 0}, "mean_difference": -0.215, "mean_absolute_difference_as_percent_of_the_mean_size": 9.1, "mean_absolute_difference_in_changes_between_members_as_percent_of_their_mean_size": 14.3}}}, {"quantity": "the largest rise on the whole way from the reactants to the products, any desorption included, in eV", "methods_and_checks": ["Plane-wave PAW DFT on slabs in the DFT code, with no zero-point terms. A learned potential proposed the structures, r²SCAN+rVV10 converged them, and any other method is a single point on those. This sort of step missed our check against measurements. Against 6 measured barriers to the desorption of H₂ from Si, Ge and diamond, and of HCl and HBr from Ge, with zero-point terms added and the lowest of our mechanisms for each, r²SCAN+rVV10 was off by 0.33 eV on average (15% of their mean size), and too high in 4. On the same structures the error was 0.34 eV (15%) in HSE06-D3(BJ), 0.43 eV (19%) in rev-vdW-DF2, 0.49 eV (21%) in RPBE. Of 8 differences over 0.3 eV between those cases, r²SCAN+rVV10 had the right sign in 8, and was off by 0.63 eV (39%) on average. Most of the references rest on desorption peaks with an assumed prefactor, and are uncertain by about 15%. The largest misses, on diamond, are each for one mechanism. RPBE has no dispersion term, so can put a state that dispersion binds, as it does a large adsorbed molecule, far too high. The methods' agreement is therefore also counted without it."], "members": [{"member": "at neighbouring atoms of two dimers in one row (Si–H and Si–H)", "note": "Its own record lists a doubt. In one of its states a bare dimer is flat, and the methods disagree on what that costs.", "r²SCAN+rVV10": 2.27, "HSE06-D3(BJ)": 2.25, "rev-vdW-DF2": 1.99, "RPBE": 2.04}, {"member": "at the two atoms of one dimer (Si–H and Si–H)", "r²SCAN+rVV10": 2.48, "HSE06-D3(BJ)": 2.44, "rev-vdW-DF2": 2.27, "RPBE": 2.28}], "agreement": {"margin": 0.03, "all methods but RPBE": {"on_each_member's_sign": {"agree": 2, "disagree": 0}, "on_each_pair's_order": {"agree": 1, "disagree": 0}}, "all methods": {"on_each_member's_sign": {"agree": 2, "disagree": 0}, "on_each_pair's_order": {"agree": 1, "disagree": 0}}, "HSE06-D3(BJ) against r²SCAN+rVV10": {"on_each_member's_sign": {"agree": 2, "disagree": 0}, "on_each_pair's_order": {"agree": 1, "disagree": 0}, "mean_difference": -0.03, "mean_absolute_difference_as_percent_of_the_mean_size": 1.3, "mean_absolute_difference_in_changes_between_members_as_percent_of_their_mean_size": 9.5}, "rev-vdW-DF2 against r²SCAN+rVV10": {"on_each_member's_sign": {"agree": 2, "disagree": 0}, "on_each_pair's_order": {"agree": 1, "disagree": 0}, "mean_difference": -0.245, "mean_absolute_difference_as_percent_of_the_mean_size": 10.3, "mean_absolute_difference_in_changes_between_members_as_percent_of_their_mean_size": 33.3}, "RPBE against r²SCAN+rVV10": {"on_each_member's_sign": {"agree": 2, "disagree": 0}, "on_each_pair's_order": {"agree": 1, "disagree": 0}, "mean_difference": -0.215, "mean_absolute_difference_as_percent_of_the_mean_size": 9.1, "mean_absolute_difference_in_changes_between_members_as_percent_of_their_mean_size": 14.3}}}, {"quantity": "the reaction energy, in eV", "methods_and_checks": ["Plane-wave PAW DFT on slabs in the DFT code, with no zero-point terms. A learned potential proposed the structures, r²SCAN+rVV10 converged them, and any other method is a single point on those. This sort of step missed our check against measurements. Against 6 measured barriers to the desorption of H₂ from Si, Ge and diamond, and of HCl and HBr from Ge, with zero-point terms added and the lowest of our mechanisms for each, r²SCAN+rVV10 was off by 0.33 eV on average (15% of their mean size), and too high in 4. On the same structures the error was 0.34 eV (15%) in HSE06-D3(BJ), 0.43 eV (19%) in rev-vdW-DF2, 0.49 eV (21%) in RPBE. Of 8 differences over 0.3 eV between those cases, r²SCAN+rVV10 had the right sign in 8, and was off by 0.63 eV (39%) on average. Most of the references rest on desorption peaks with an assumed prefactor, and are uncertain by about 15%. The largest misses, on diamond, are each for one mechanism. RPBE has no dispersion term, so can put a state that dispersion binds, as it does a large adsorbed molecule, far too high. The methods' agreement is therefore also counted without it."], "members": [{"member": "at neighbouring atoms of two dimers in one row (Si–H and Si–H)", "note": "Its own record lists a doubt. In one of its states a bare dimer is flat, and the methods disagree on what that costs.", "r²SCAN+rVV10": 1.98, "HSE06-D3(BJ)": 1.85, "rev-vdW-DF2": 1.42, "RPBE": 1.31}, {"member": "at the two atoms of one dimer (Si–H and Si–H)", "r²SCAN+rVV10": 2.12, "HSE06-D3(BJ)": 2.05, "rev-vdW-DF2": 1.76, "RPBE": 1.64}], "agreement": {"margin": 0.03, "all methods but RPBE": {"on_each_member's_sign": {"agree": 2, "disagree": 0}, "on_each_pair's_order": {"agree": 1, "disagree": 0}}, "all methods": {"on_each_member's_sign": {"agree": 2, "disagree": 0}, "on_each_pair's_order": {"agree": 1, "disagree": 0}}, "HSE06-D3(BJ) against r²SCAN+rVV10": {"on_each_member's_sign": {"agree": 2, "disagree": 0}, "on_each_pair's_order": {"agree": 1, "disagree": 0}, "mean_difference": -0.1, "mean_absolute_difference_as_percent_of_the_mean_size": 4.9, "mean_absolute_difference_in_changes_between_members_as_percent_of_their_mean_size": 42.9}, "rev-vdW-DF2 against r²SCAN+rVV10": {"on_each_member's_sign": {"agree": 2, "disagree": 0}, "on_each_pair's_order": {"agree": 1, "disagree": 0}, "mean_difference": -0.46, "mean_absolute_difference_as_percent_of_the_mean_size": 22.4, "mean_absolute_difference_in_changes_between_members_as_percent_of_their_mean_size": 142.9}, "RPBE against r²SCAN+rVV10": {"on_each_member's_sign": {"agree": 2, "disagree": 0}, "on_each_pair's_order": {"agree": 1, "disagree": 0}, "mean_difference": -0.575, "mean_absolute_difference_as_percent_of_the_mean_size": 28.0, "mean_absolute_difference_in_changes_between_members_as_percent_of_their_mean_size": 135.7}}}]}